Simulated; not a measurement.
{"formula": "La2Zn2Ge", "space_group": "C2/m", "property": "relaxed structure and formation energy", "method": {"name": "r²SCAN", "program": "dft", "known_error": "On alloys and other crystals with few anions or none in our tests, it missed measured formation enthalpies by 0.05 eV per atom and volumes by 1.5% on average. Its competing phases and elements may have used any of our builds. Put on one zero, their energies agreed within 0.13 meV per atom in nine of ten, but about one magnetic run in fifty ended in another state."}, "notes": ["DFT took every step of the relaxation. No distortion of lower symmetry was looked for, except any that an order of spins or orbitals brings, so the crystal may be unstable against one.", "The hull is built from a list of measured and predicted phases of these elements, in the same method. Most of those were relaxed by a learned potential and then loosely by DFT, which in a few left the potential's cell as it was.", "The states at the Fermi level are averaged over about 0.1 eV.", "A label such as La1 counts that element's sites, in the structure's order.", "The formation energy is relative to double hcp La, hcp Zn and diamond Ge.", "Our list of phases has no other structure of this formula, so none was compared."], "caution": "Some of these results are doubtful; see the notes after them.", "values": {"formation_energy_eV_per_atom": -0.544, "energy_above_hull_meV_per_atom": 115, "cohesive_energy_eV_per_atom": 3.48, "band_gap_eV": 0.0, "states_at_fermi_level_per_eV_per_atom": 0.28, "unenhanced_sommerfeld_coefficient_mJ_per_K2_per_mol_of_atoms": 0.66, "density_g_per_cm3": 6.72, "volume_Å3_per_atom": 23.79, "magnetic_order": "none", "dimensions_of_bonding": 3, "is_polar": false, "nearest_neighbours_Å": {"Zn–Ge": 2.57, "La–Zn": 3.13}, "neighbours": {"La1": "7 Zn at 3.13 to 3.49 Å, 4 Ge (1 at 3.14, 2 at 3.31 and 1 at 3.41 Å) and 3 La (1 at 3.80, 1 at 3.93 and 1 at 4.04 Å)", "La2": "6 Zn (5 at 3.15 to 3.23 and 1 at 3.63 Å), 5 La (2 at 3.21 and 3 at 3.62 to 4.04 Å) and 3 Ge (2 at 3.24 and 1 at 3.78 Å)", "Zn1": "2 Ge at 2.66 Å, 2 Zn at 2.72 and 3.20 Å and 6 La at 3.13 to 3.49 Å", "Zn2": "1 Ge at 2.57 Å, 2 Zn at 2.59 and 3.20 Å and 7 La (6 at 3.15 to 3.21 and 1 at 3.63 Å)", "Ge": "3 Zn (1 at 2.57 and 2 at 2.66 Å) and 7 La at 3.14 to 3.78 Å"}, "lowest_mixture_of_other_formulas": [{"formula": "La4Ge3", "space_group": "I-43d", "share_of_atoms": 0.382, "formation_energy_eV_per_atom": -0.974, "structure_is_by_analogy": true}, {"formula": "LaZn2", "space_group": "Imma", "share_of_atoms": 0.327, "formation_energy_eV_per_atom": -0.4, "structure_is_from": "the Materials Project"}, {"formula": "La2Zn5Ge", "space_group": "Cmcm", "share_of_atoms": 0.291, "formation_energy_eV_per_atom": -0.537, "structure_is_by_analogy": true}], "energy_above_that_mixture_meV_per_atom": 115, "lower_form_from_a_second_start": {"space_group": "C2/m", "cell": {"a": 11.537, "b": 4.215, "c": 12.394, "beta": 122.98}, "sites": [["La", "4i", 0.0624, 0, 0.3617], ["La", "4i", 0.1995, 0, 0.1024], ["Zn", "4i", 0.3786, 0, 0.4104], ["Zn", "4i", 0.5077, 0, 0.876], ["Ge", "4i", 0.2551, 0, 0.6815]]}}, "structure": {"cell": {"a": 11.277, "b": 4.542, "c": 10.187, "beta": 114.27}, "sites": [["La", "4i", 0.0894, 0, 0.3699], ["La", "4i", 0.1728, 0, 0.0447], ["Zn", "4i", 0.398, 0, 0.3685], ["Zn", "4i", 0.4809, 0, 0.8654], ["Ge", "4i", 0.235, 0, 0.707]], "relaxed_in": "r²SCAN", "before_relaxation": {"source": "a calculated one from the Alexandria database", "space_group": "C2/m", "cell": {"a": 11.116, "b": 4.598, "c": 10.279, "beta": 114.06}, "sites": [["La", "4i", 0.0869, 0, 0.3682], ["La", "4i", 0.1791, 0, 0.0546], ["Zn", "4i", 0.3965, 0, 0.3746], ["Zn", "4i", 0.4891, 0, 0.8656], ["Ge", "4i", 0.2379, 0, 0.7057]]}}, "notes_on_the_results": {"notes": ["Started from a learned potential's guess instead, DFT relaxes the crystal into another form, with space group C2/m and 25.27 Å³ per atom, which is 41 meV per atom lower, and which the energy above the hull doesn't count. That form is ferromagnetic, with moments of up to 0.14 μB within atomic spheres.", "Neighbours in that form: La1 has 4 Ge (2 at 3.22, 1 at 3.33 and 1 at 3.40 Å) and 7 Zn at 3.27 to 3.36 Å. La2 has 6 Zn at 3.20 to 3.30 Å, 2 Ge at 3.22 Å and 3 La (1 at 3.86 and 2 at 3.93 Å). Zn1 has 1 Zn at 2.45 Å, 2 Ge at 2.49 Å and 6 La at 3.20 to 3.36 Å. Zn2 has 1 Ge at 2.58 Å, 1 Zn at 3.18 Å and 7 La at 3.23 to 3.34 Å. Ge has 3 Zn (2 at 2.49 and 1 at 2.58 Å) and 6 La (4 at 3.22, 1 at 3.33 and 1 at 3.40 Å).", "The other values and the later notes are of the crystal, and not of that form.", "No lower state came from starting with parallel spins.", "It has no gap, as the valence and conduction bands overlap, by at least 0.41 eV."]}, "run_times": {"relaxation_and_ground_state": ["The learned potential PET-MAD, first guess at the structure, which DFT may not use (10 atoms): 17 s on 4 vCPUs (Intel Xeon).", "r²SCAN single point, 4 runs (10 atoms): from 11 s (135 k-points, light settings) to 54 s (40 k-points, spin-polarised) on 4 vCPUs (Intel Xeon), summing to 1.7 min.", "r²SCAN single point, 14 runs: from 9 s (10 atoms, 144 k-points, spin-polarised, light settings) to 73 s (20 atoms, 72 k-points, spin-polarised, light settings) on 16 vCPUs (Intel Xeon), summing to 5.8 min.", "r²SCAN relaxation, 4 runs (10 atoms): from 10 s (72 k-points, 4 steps) to 2.1 min (200 k-points, spin-polarised, 8 steps) on 16 vCPUs (Intel Xeon), summing to 3.6 min.", "r²SCAN single point with band energies, 3 runs (10 atoms, 240 k-points): from 10 s (bands at 40 k-points) to 36 s (bands at 278 k-points) on 16 vCPUs (Intel Xeon), summing to 66 s.", "Together these used 2.9 vCPU-hours."]}}